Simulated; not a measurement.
{"formula": "Y4GeTe4", "space_group": "C2/m", "property": "point defect", "of": {"defect": "N on Te's site", "site": ["Te", "4i", 0.3987, 0, 0.5952]}, "method": {"name": "r²SCAN+rVV10 supercell at one k-point, searched from several starting structures in PBEsol, corrected for its size, and set against HSE06's band edges", "program": "VASP 6.6.1, with our DFT code for the band edges and the permittivity, and pydefect 0.10.1 for the correction", "known_error": "Twenty-four acceptors' levels were 0.26 eV from measured ones on average, and mostly too deep; formation energies were 0.5 eV off for Schottky and Frenkel pairs, nearly all in halides, and a like calculation of neutral oxygen vacancies was 0.8 eV off; those tests had no host whose gap r²SCAN closes."}, "notes": ["N₂ is taken as no richer than at 1000 K and 1 bar, and all else is at 0 K."], "caution": "Some of these results are doubtful; see the notes after them.", "structure": {"cell": {"a": 14.326, "b": 4.29, "c": 10.53, "beta": 120.02}, "sites": [["Y", "4i", 0.1922, 0, 0.2917], ["Y", "4i", 0.4102, 0, 0.0944], ["Ge", "2a", 0, 0, 0], ["Te", "4i", 0.1945, 0, 0.7979], ["Te", "4i", 0.3987, 0, 0.5952]], "relaxed_in": "r²SCAN+rVV10", "starting_structure": "a guess, made by putting other elements into another crystal's structure, and relaxing or resizing it with learned potentials"}, "values": {"host_band_gap_eV": 0.17, "stable_charges": [0, -1], "further_charges_may_be_stable": true, "transition_levels": [{"charges": "0/-1", "above_valence_band_eV": null, "below_conduction_band_eV": null}], "formation_energy_with_fermi_level_at_valence_band_top_eV": {"0": null, "-1": 1.77}, "formation_energy_with_fermi_level_in_mid_gap_eV": 1.68, "growth_for_these_energies": {"favours_the_defect": "most", "chemical_potentials_from_elements_at_0_K_eV": {"N": -1.84, "Te": -1.32}, "in_equilibrium_with": ["elemental Ge", "solid YN from the Materials Project"]}}, "ground_state": {"method": "r²SCAN+rVV10", "program": "our DFT code", "energy_above_hull_meV_per_atom": 0, "magnetic_order": "none"}, "notes_on_the_results": {"notes": ["Charges from +1 to −1 were calculated, in a supercell of 54 atoms whose images lie 11.3 Å apart. There, at one mean-value k-point, away from Γ, VASP relaxed twelve defect structures with PBEsol, and then, with r²SCAN+rVV10, the best at each charge that the defect held. A relaxation stops, often at its first step in the second functional, once it is predicted to gain under 4 meV more in the first or 8 meV in the second, and that gain is counted. One that runs out of steps may have up to 50 meV left. The size correction (after Kumagai and Oba) uses a static permittivity of 17 to 24 by axis, from our DFT code's perturbation theory with r²SCAN. That functional gives this crystal next to no gap, so the permittivity is a rough one, from a coarse k-mesh that avoids the points of high symmetry. Of two sites it is on the one that is lowest at a charge of −1, by 0.59 eV in PBEsol. Its other charges were started only there, and on another site its levels may differ.", "Aligned by the mean electrostatic potential, HSE06's valence-band top lies 0.13 eV below r²SCAN+rVV10's, and its conduction-band bottom 0.05 eV above r²SCAN+rVV10's, whose gap is 0.00 eV with the supercell's settings. Since its bands meet or nearly do, r²SCAN+rVV10's edges needn't be the same states as HSE06's, so whatever rests on them is rough. Spin–orbit coupling is left out, and may narrow that gap by up to a few tenths of an eV. Unless it is said below, a deep level stays put while those edges move, so its depth changes by that edge's shift.", "The level (0/−1) isn't settled: at a charge of 0, not every starting structure settled in the search for a distortion that traps its hole. It isn't known whether the defect can turn positive.", "At a charge of −1, it has 3 Y at 2.16 Å, where Te had 4 Y at 3.04 to 3.08 Å (of which 1 Y is now 3.92 Å away), and lies 1.1 Å off the site.", "These further numbers aren't settled. With a calculated band mass of 0.25 free-electron masses, a hydrogen-like model would bind the hole at a charge of 0 by under 0.01 eV.", "These numbers aren't settled, and are only for information. With the Fermi level at the valence-band top, the formation energy came out at 1.76 eV or less at a charge of 0. A bound isn't a run's energy, but that of the next charge with a weakly bound carrier added.", "With the Fermi level at the valence-band top, the formation energy is 3.77 eV at a charge of +1. By these runs that charge is never stable, and in a larger cell the defect may not keep it.", "With so narrow a gap in r²SCAN the bands are far from parabolic, so the band mass is rough, and so is a shallow level's depth. Only the nearest neighbours are listed, so longer bonds may be left out.", "The remaining notes are on the crystal's structure and ground state.", "The ground state's bands, in r²SCAN+rVV10, touch or overlap only slightly, and that functional can close a real gap."]}, "run_times": {"this_property": ["Our DFT code, r²SCAN single point (9 atoms, 36 k-points): 16 s on 4 vCPUs (Intel Xeon).", "Our DFT code, r²SCAN single point (9 atoms, 300 k-points): 16 s on 16 vCPUs (Intel Xeon).", "Our DFT code, r²SCAN single point with band energies, 2 runs (9 atoms, 180 k-points): 9 s (bands at 27 k-points) and 21 s (bands at 233 k-points) on 16 vCPUs.", "Our DFT code, r²SCAN single point with band energies (9 atoms, 81 k-points, bands at 4 k-points): 22 s on 4 vCPUs (Intel Xeon).", "Our DFT code, HSE06 single point with band energies, 2 runs (9 atoms, 81 k-points, bands at 5 k-points): 3.5 to 4.8 min each on 16 vCPUs.", "Our DFT code, r²SCAN DFPT permittivity and Born charges with their ground state (9 atoms, 30 k-points): 2.5 min on 16 vCPUs (Intel Xeon).", "Our DFT code, r²SCAN DFPT Γ-point phonons with their ground state (9 atoms, 30 k-points): 4.7 min on 16 vCPUs (AMD EPYC).", "pydefect, finite-size charge corrections, 10 runs: 2 to 3 s each on 4 vCPUs, summing to 29 s.", "Its runs, timed or not, include those on the perfect crystal, and any on an element, but not those behind its hull of competing phases."]}}